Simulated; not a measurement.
{"material": "amorphous SiO₂/largely crystalline HfO₂ with an oxide layer of 50% Ga and 50% Ta", "family": "dipole layers between amorphous silica and largely crystalline hafnia", "design": {"dopant": "Ta", "codopant": "Ga", "share": 50}, "added_cations_1e14_per_cm2": {"Ga": 3.63, "Ta": 3.63}, "method": "Learned potentials made this structure. NEP89 quenched the two films, and PET-MAD relaxed them, and then, with every mass set to 25 u, melted the middle of the stack at 5000 K, held it at 3200 K for 4.5 ps, cooled it to 1400 K in 9 ps and then to 100 K, and relaxed it. r²SCAN at 500 eV (PAW, Γ point, dipole correction) then relaxed it for up to 12 steps, towards 0.12 eV/Å. Atoms tagged 0 stayed where the potentials put them, and those tagged 2 moved as one body. The undoped stacks' and crystalline oxides' values were calculated beforehand in the DFT code, with the same PAW files. A threshold shift is the vacuum step of a blank, which is the same stack with a layer of HfO₂, less this stack's.", "check_against_measurements": "This method missed its check: for six elements, differences between mean shifts were 0.32 V off, where 0.25 was allowed and predicting no change gives 0.44. That supports a large change's direction, and not its size. The other quantities are unchecked. No measured shift was compared for Ga.", "limits": "There is no silicon channel, gate metal or fixed charge, and the layer was put at the interface by hand. The potentials have no explicit long-range electrostatics. PET-MAD's energies favour large dipoles more than r²SCAN's do, so it probably exaggerates differences between layers. The slab's free faces can set its gap. The melt's height is fixed by an assumed volume for each oxide, which the added thickness mostly repeats.", "note": "This is one small glass. Its step scatters from glass to glass by 0.6 to 1.2 V, depending on the layer, so only the mean of many is a prediction. A state's shares are as the DFT code divides it among the atoms, and another division would give other shares.", "zero_of_the_shifts": "The blank only adds HfO₂ to HfO₂, which should shift nothing, yet its vacuum step lies 0.26 ± 0.05 V from that of the stack with no layer, for an unknown cause. So the zero of these shifts is unsure by about that much, and those from the blank were mostly more negative than the measured ones.", "threshold_shift_of_all_cells_V": {"mean": 0.022, "standard_error": 0.058, "cells": 127, "mean_from_the_stack_with_no_layer": 0.29}, "r2SCAN": {"vacuum_step_hafnia_less_silica_eV": -2.261, "slab_gap_eV": 3.183, "highest_filled_state_shares": {"O": 0.96, "Si": 0.03, "Hf": 0.0, "Ga": 0.01, "Ta": 0.0}, "lowest_empty_state_shares": {"O": 0.35, "Si": 0.0, "Hf": 0.1, "Ga": 0.03, "Ta": 0.52}, "threshold_shift_V": 0.761, "largest_force_left_eV_per_angstrom": 0.073, "dopants": {"Ga": {"effective_coordination_number": 4.22, "oxygen_bond_angstrom": 1.864, "share_of_its_oxygens_on_Si": 0.44, "share_of_its_oxygens_on_Hf": 0.56}, "Ta": {"effective_coordination_number": 5.24, "oxygen_bond_angstrom": 1.954, "share_of_its_oxygens_on_Si": 0.1, "share_of_its_oxygens_on_Hf": 0.75}}, "Si_O_Si_bridges": 43, "oxygens_on_one_Si": 11, "O_O_bonds": 0}, "structure_from_the_learned_potentials": {"cell_angstrom": [10.5, 10.5, 29.0], "elements": "O Si O O O O Si O O O Si O O O Si O O Si O Si O Si O O O Si O Si Si O Si Si O O O O Si O O O O O Si O O O O O Si Si Si Si O O O O O O O O Si O O Si Si Si O O Si O Si O O Hf O Hf Hf Hf Hf O Hf O Hf Hf O O Hf O Hf O Hf O Hf O O Hf O O O Hf O Hf O O O O O O O O O O Hf O O O O O O O O O O O Hf Hf Hf O Hf O O Hf O O O O Hf O Hf O Hf O O O O O O O O Ga O O O O Ga Ga O O Ta Ta Ta Ta O O O O Ga O", "tags": "010100001001101001000101011101000010001111011110110101011011111010010011112211221221121212112222111112212221122121222111122212211112121112222121111111111111111111111111", "positions_angstrom": [[2.121, 7.28, 5.202], [6.624, 8.796, 9.882], [10.264, 1.556, 7.937], [3.402, 2.332, 11.863], [2.691, 8.242, 7.691], [8.355, 8.876, 6.756], [4.831, 10.38, 6.085], [0.05, 10.174, 5.976], [6.538, 0.56, 12.239], [6.27, 8.581, 8.324], [0.687, 0.964, 6.713], [2.501, 8.958, 10.952], [1.622, 2.38, 9.698], [10.127, 7.461, 5.573], [1.408, 7.846, 11.291], [0.096, 8.623, 7.989], [5.405, 4.219, 6.352], [4.782, 5.194, 10.032], [1.073, 3.748, 7.542], [0.381, 2.865, 8.696], [3.674, 9.359, 5.507], [8.798, 3.5, 10.98], [3.021, 3.514, 5.679], [7.656, 6.203, 12.763], [0.8, 4.905, 5.218], [4.611, 3.419, 12.052], [9.516, 5.501, 14.83], [4.007, 10.357, 14.203], [0.868, 6.426, 5.786], [5.072, 3.678, 10.498], [1.425, 3.586, 5.966], [3.498, 0.993, 8.308], [4.831, 1.484, 5.611], [4.603, 10.494, 7.678], [7.589, 10.078, 10.083], [6.742, 6.724, 6.594], [9.913, 8.779, 6.526], [4.023, 2.496, 7.91], [3.577, 0.524, 9.89], [1.468, 4.069, 11.686], [9.03, 10.436, 12.352], [7.875, 4.806, 10.622], [6.857, 8.356, 6.838], [3.2, 5.5, 10.219], [1.955, 6.649, 12.246], [9.874, 3.598, 9.729], [5.596, 6.112, 11.086], [1.055, 6.288, 7.404], [2.566, 5.258, 11.721], [7.199, 6.152, 11.206], [1.317, 7.613, 8.294], [9.751, 9.236, 13.147], [0.813, 2.128, 5.563], [0.099, 8.393, 12.062], [2.126, 0.716, 7.456], [0.986, 1.426, 12.095], [2.41, 0.332, 14.667], [6.137, 9.443, 5.842], [8.203, 2.007, 10.771], [1.095, 7.219, 9.837], [3.855, 9.841, 11.004], [9.124, 3.559, 12.594], [3.801, 4.741, 12.642], [5.452, 5.758, 6.965], [7.86, 0.541, 11.354], [3.242, 7.932, 6.174], [4.287, 6.706, 6.358], [5.185, 9.004, 10.609], [4.372, 2.923, 6.367], [5.309, 5.519, 8.572], [1.871, 2.51, 11.313], [7.537, 7.554, 10.461], [1.675, 7.22, 19.088], [9.674, 3.631, 19.227], [2.544, 3.573, 21.777], [4.294, 4.987, 22.263], [1.167, 5.99, 17.689], [9.468, 10.11, 19.025], [4.293, 10.234, 22.276], [6.048, 6.099, 21.983], [5.968, 9.058, 19.701], [9.542, 3.569, 21.781], [0.793, 4.984, 22.263], [4.45, 6.29, 18.787], [5.699, 9.996, 14.633], [2.543, 0.847, 21.98], [8.171, 6.604, 18.343], [4.292, 8.86, 23.748], [9.065, 3.479, 14.584], [7.79, 3.612, 23.736], [2.403, 8.927, 19.676], [2.337, 1.525, 19.208], [9.544, 2.318, 23.365], [2.543, 8.821, 21.793], [4.29, 3.615, 23.734], [0.795, 10.233, 22.276], [9.218, 8.159, 18.623], [8.751, 8.284, 14.033], [0.445, 10.467, 17.236], [1.648, 9.359, 16.033], [6.429, 7.199, 19.172], [7.796, 4.985, 22.266], [0.793, 6.419, 23.794], [7.7, 10.052, 20.088], [4.294, 1.176, 23.793], [6.041, 3.575, 21.779], [6.041, 8.822, 21.793], [0.816, 4.518, 20.154], [7.916, 4.831, 19.92], [0.794, 1.175, 23.795], [0.796, 3.613, 23.734], [7.486, 7.098, 16.508], [2.544, 7.566, 23.372], [4.36, 4.797, 20.175], [7.799, 6.419, 23.797], [9.543, 0.842, 21.985], [6.046, 0.847, 21.983], [4.172, 7.851, 19.901], [5.953, 4.909, 17.9], [8.26, 0.166, 17.363], [4.286, 10.326, 20.046], [9.545, 6.097, 21.979], [9.542, 8.818, 21.792], [4.294, 6.42, 23.792], [6.16, 3.685, 19.645], [7.792, 10.232, 22.278], [6.044, 2.323, 23.364], [4.285, 4.27, 15.578], [2.562, 3.538, 19.565], [0.712, 9.897, 20.116], [0.218, 9.862, 14.311], [2.544, 2.323, 23.362], [3.651, 8.992, 15.27], [2.542, 6.099, 21.978], [5.509, 1.749, 16.969], [0.147, 2.39, 14.847], [5.522, 8.6, 15.983], [7.794, 1.174, 23.798], [9.545, 7.565, 23.372], [0.794, 8.86, 23.748], [6.046, 7.568, 23.374], [2.931, 5.043, 18.126], [7.789, 8.859, 23.75], [5.485, 9.742, 17.795], [7.56, 1.962, 14.99], [7.165, 4.704, 15.194], [3.93, 10.137, 12.605], [5.897, 6.938, 14.707], [9.767, 5.421, 18.059], [1.021, 1.616, 17.823], [2.862, 9.726, 17.84], [9.992, 1.662, 19.116], [4.549, 2.459, 19.275], [8.843, 3.125, 16.933], [4.177, 2.497, 15.794], [6.281, 1.541, 13.694], [5.881, 3.188, 12.975], [2.962, 1.702, 16.887], [4.092, 0.841, 18.266], [5.645, 5.445, 15.964], [7.54, 1.788, 17.002], [8.056, 6.601, 14.529], [4.589, 6.942, 16.888], [4.49, 1.496, 14.34], [0.979, 3.466, 17.978], [1.24, 7.439, 16.345], [0.922, 1.102, 13.853], [7.341, 2.344, 18.895]]}, "structure_after_r2SCAN": {"cell_angstrom": [10.5, 10.5, 29.0], "elements": "O Si O O O O Si O O O Si O O O Si O O Si O Si O Si O O O Si O Si Si O Si Si O O O O Si O O O O O Si O O O O O Si Si Si Si O O O O O O O O Si O O Si Si Si O O Si O Si O O Hf O Hf Hf Hf Hf O Hf O Hf Hf O O Hf O Hf O Hf O Hf O O Hf O O O Hf O Hf O O O O O O O O O O Hf O O O O O O O O O O O Hf Hf Hf O Hf O O Hf O O O O Hf O Hf O Hf O O O O O O O O Ga O O O O Ga Ga O O Ta Ta Ta Ta O O O O Ga O", "tags": "010100001001101001000101011101000010001111011110110101011011111010010011112211221221121212112222111112212221122121222111122212211112121112222121111111111111111111111111", "positions_angstrom": [[2.121, 7.28, 5.202], [6.62, 8.93, 9.846], [10.264, 1.556, 7.937], [3.315, 2.476, 11.882], [2.691, 8.242, 7.691], [8.355, 8.876, 6.756], [4.831, 10.38, 6.085], [0.05, 10.174, 5.976], [6.439, 0.794, 12.079], [6.27, 8.581, 8.324], [0.687, 0.964, 6.713], [2.543, 9.007, 10.894], [1.63, 2.433, 9.68], [10.127, 7.461, 5.573], [1.383, 7.981, 11.259], [0.096, 8.623, 7.989], [5.405, 4.219, 6.352], [4.752, 5.314, 10.025], [1.073, 3.748, 7.542], [0.381, 2.865, 8.696], [3.674, 9.359, 5.507], [8.766, 3.672, 10.874], [3.021, 3.514, 5.679], [7.626, 6.316, 12.697], [0.8, 4.905, 5.218], [4.535, 3.559, 12.043], [9.434, 5.812, 14.75], [3.885, 10.665, 14.095], [0.868, 6.426, 5.786], [4.996, 3.796, 10.501], [1.425, 3.586, 5.966], [3.498, 0.993, 8.308], [4.831, 1.484, 5.611], [4.603, 10.494, 7.678], [7.518, 10.27, 9.943], [6.742, 6.724, 6.594], [9.913, 8.779, 6.526], [4.023, 2.496, 7.91], [3.582, 0.617, 9.891], [1.422, 4.246, 11.592], [8.945, 10.677, 12.18], [7.897, 5.005, 10.496], [6.857, 8.356, 6.838], [3.185, 5.698, 10.196], [1.878, 6.794, 12.257], [9.889, 3.678, 9.68], [5.6, 6.248, 11.035], [1.055, 6.288, 7.404], [2.512, 5.436, 11.671], [7.198, 6.311, 11.134], [1.317, 7.613, 8.294], [9.689, 9.513, 12.993], [0.813, 2.128, 5.563], [0.118, 8.662, 11.993], [2.126, 0.716, 7.456], [0.828, 1.668, 12.027], [2.274, 0.634, 14.486], [6.137, 9.443, 5.842], [8.085, 2.228, 10.639], [1.056, 7.277, 9.848], [3.862, 9.927, 10.967], [9.076, 3.748, 12.491], [3.736, 4.9, 12.592], [5.452, 5.758, 6.965], [7.759, 0.758, 11.196], [3.242, 7.932, 6.174], [4.287, 6.706, 6.358], [5.206, 9.108, 10.615], [4.372, 2.923, 6.367], [5.309, 5.519, 8.572], [1.813, 2.678, 11.275], [7.564, 7.747, 10.485], [1.922, 7.634, 18.702], [9.465, 4.143, 18.918], [2.388, 4.19, 21.51], [4.138, 5.604, 21.995], [1.031, 6.356, 17.426], [9.357, 10.645, 18.855], [4.138, 10.852, 22.009], [5.892, 6.716, 21.715], [5.816, 9.613, 19.445], [9.387, 4.186, 21.514], [0.638, 5.602, 21.995], [4.13, 6.88, 18.534], [5.736, 10.365, 14.487], [2.388, 1.464, 21.713], [8.058, 7.178, 18.171], [4.137, 9.478, 23.481], [8.996, 3.817, 14.472], [7.634, 4.229, 23.468], [2.316, 9.441, 19.432], [2.164, 2.08, 18.918], [9.389, 2.936, 23.097], [2.387, 9.438, 21.525], [4.134, 4.232, 23.466], [0.639, 10.85, 22.009], [9.168, 8.68, 18.473], [8.659, 8.551, 13.812], [0.32, 10.924, 17.018], [1.539, 9.751, 15.881], [6.243, 7.8, 18.807], [7.64, 5.602, 21.999], [0.638, 7.036, 23.526], [7.549, 10.628, 19.854], [4.138, 1.793, 23.526], [5.885, 4.192, 21.511], [5.886, 9.44, 21.526], [0.663, 5.11, 19.843], [7.737, 5.457, 19.674], [0.639, 1.792, 23.527], [0.641, 4.231, 23.466], [7.443, 7.68, 16.313], [2.388, 8.183, 23.105], [4.166, 5.388, 19.92], [7.644, 7.036, 23.529], [9.388, 1.459, 21.718], [5.89, 1.464, 21.715], [4.085, 8.42, 19.758], [5.699, 5.423, 17.686], [8.095, 0.643, 17.22], [4.105, 10.886, 19.797], [9.389, 6.714, 21.711], [9.386, 9.436, 21.524], [4.138, 7.037, 23.525], [5.975, 4.276, 19.382], [7.637, 10.85, 22.011], [5.888, 2.94, 23.096], [4.075, 4.72, 15.285], [2.393, 4.063, 19.31], [0.627, 10.422, 19.87], [0.05, 10.188, 14.212], [2.389, 2.941, 23.095], [3.639, 9.411, 15.2], [2.387, 6.716, 21.71], [5.375, 2.329, 16.779], [0.076, 2.725, 14.835], [5.576, 9.018, 15.856], [7.638, 1.791, 23.531], [9.39, 8.182, 23.105], [0.638, 9.478, 23.481], [5.89, 8.185, 23.106], [2.81, 5.43, 17.796], [7.633, 9.476, 23.482], [5.344, 10.323, 17.562], [7.513, 2.295, 14.861], [7.025, 5.091, 15.176], [3.884, 10.313, 12.538], [5.849, 7.323, 14.521], [9.592, 5.942, 17.788], [0.86, 2.145, 17.473], [2.735, 10.248, 17.622], [9.884, 2.189, 18.856], [4.403, 2.99, 19.079], [8.736, 3.581, 16.746], [4.041, 2.958, 15.508], [6.235, 1.673, 13.614], [5.804, 3.367, 12.979], [2.804, 2.213, 16.619], [3.928, 1.404, 18.023], [5.432, 5.858, 15.752], [7.396, 2.264, 16.84], [7.968, 6.917, 14.411], [4.468, 7.426, 16.639], [4.397, 1.751, 14.254], [0.789, 4.006, 17.689], [1.107, 7.828, 16.12], [0.745, 1.419, 13.778], [7.263, 2.968, 18.713]]}, "run_times": ["melt and quench of 2 cells with the learned potential PET-MAD, 64 runs (168 atoms): 1,980 to 5,431 s each on 4 vCPUs (AMD EPYC, Intel Xeon).", "r²SCAN relaxation, 128 runs (168 atoms): 87 to 1,129 s each on 16 vCPUs (AMD EPYC, Intel Xeon).", "HSE06 single point, 4 runs (168 atoms): 411 to 964 s each on 16 vCPUs (AMD EPYC, Intel Xeon)."]}